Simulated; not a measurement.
{"formula": "Ti5In", "space_group": "Cmmm", "property": "orbital make-up of the electronic states", "method": {"name": "r²SCAN, with Löwdin's projections of the states", "program": "our DFT code", "known_error": "In our tests on 61 crystals, our DFT code and VASP agreed within 0.05 eV on a centre and 1 point on a share nine times in ten, but another choice of orbitals often changes a share by 10 to 60% of itself, and typically moves a centre by 0.1 eV, or by 0.3 for an early metal's d and 0.7 for a metal's p."}, "notes": ["Our DFT code projects the states on free atoms' orbitals, made orthogonal by Löwdin's method, and our own script averages over energy, so counts and shares are approximate.", "A shell's centre is the mean energy of the middle 80% of its filled states, over all its element's atoms, and its marks are the means around their 10% and 90% points. Its count includes its share of the bonds, so a formally empty shell has one too.", "Energies are from the Fermi level, and states are counted down to −17 eV. A shell may have gaps between its marks, so its centre is a mean and needn't be a level. Weight in a distant band can pull a mark far out, and the centre too.", "Densities of states are of both spins, and are converged to about 5%, except beside narrow peaks and in dips. Those at the Fermi level are averaged over about 0.1 eV, so beside a steep edge they take in its tail.", "The rest of the states lies in shells that aren't named, such as most elements' outer s, or in no orbital, as between the atoms. Most metals' empty p shells aren't projected on, so their neighbours' counts and shares take in part of that weight.", "These states are calculated without spin–orbit coupling, which would split In 5p.", "The remaining notes are on the crystal's structure and ground state.", "r²SCAN can give a metal moments that are too large, or that the real one lacks, and can choose the wrong order."], "structure": {"cell": {"a": 4.115, "b": 12.715, "c": 4.132}, "sites": [["Ti", "2a", 0, 0, 0], ["Ti", "4i", 0, 0.3266, 0], ["Ti", "4j", 0, 0.1729, 0.5], ["In", "2c", 0.5, 0, 0.5]], "relaxed_in": "r²SCAN", "starting_structure": "a calculated one from the Alexandria database"}, "values": {"filled_shells": {"Ti 3d": {"electrons_per_atom": 2.9, "centre_eV": -1.31, "lower_mark_eV": -2.8, "upper_mark_eV": -0.4}, "In 5s": {"electrons_per_atom": 1.2, "centre_eV": -6.35, "lower_mark_eV": -7.6, "upper_mark_eV": -3.4}, "In 5p": {"electrons_per_atom": 2.8, "centre_eV": -2.49, "lower_mark_eV": -4.5, "upper_mark_eV": -0.8}}, "states_at_the_fermi_level_per_eV_per_atom": 0.78, "mean_states_per_eV_per_atom_in_ranges_from_the_fermi_level": {"−1.5 to 0 eV": 1.21, "−0.3 to 0 eV": 0.65, "0 to 0.3 eV": 1.04, "0 to 1.5 eV": 1.38}, "shares_at_the_fermi_level_percent": {"Ti 3d": 87, "In 5p": 6, "the rest": 7}, "states_at_the_fermi_level_per_eV_per_atom_of_its_element": {"Ti 3d": 0.82, "In 5s": 0.009, "In 5p": 0.27}}, "ground_state": {"method": "r²SCAN", "program": "our DFT code", "energy_above_hull_meV_per_atom": 5, "magnetic_order": "antiferromagnetic"}, "notes_on_the_results": {"notes": ["Within 1.5 eV of the Fermi level the density of states, per eV and atom and averaged over about 0.1 eV, is highest (1.82) at +1.30 eV. Within 1.5 eV of the Fermi level it is lowest (0.61) at −0.15 eV."]}, "run_times": {"this_property": ["Our DFT code, r²SCAN single point with density of states (12 atoms, 10×10×10 k-mesh, 18×18×18 k-mesh for the density of states, spin-polarised): 3.7 min on 16 vCPUs (AMD EPYC)."]}}